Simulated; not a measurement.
{"formula": "CaY4Pd5", "space_group": "P4/mmm", "property": "optical response and colour of a metal", "method": {"name": "r²SCAN", "program": "dft", "known_error": "In our tests on 21 metals, its reflectance near 633 nm missed the measured one by 4 percentage points in the median, but by 19 to 28 in copper, TiN and AuAl₂, and in an earlier test by 38 in VN."}, "notes": ["The spectrum is that of independent particles, without local fields or spin–orbit coupling. The free electrons' damping isn't calculated, but taken as 0.1 eV. The transitions between bands are smeared by 0.1 eV, and their lifetimes, which would smooth peaks and dips, are left out.", "A reflectance is a flat surface's at normal incidence, and the colour is that of its mirror reflection in daylight. They and ε are means over polarisations. The film is free-standing and has that mean ε, and the sunlight is AM1.5G. The sphere is far smaller than the wavelength, and a value for a range is a mean over photon energy.", "The lowest plasmon is taken as the first energy at which ε₁ rises through zero with an ε₂ under 2, or under 5 if that zero is sharp. The strongest peak of energy loss can lie far higher. Over 8 eV ε₁ often grazes zero, so the plasmon can be many eV wide, and another zero could have counted. Its energy hasn't been tested against measurement."], "structure": {"cell": {"a": 3.499, "c": 17.587}, "sites": [["Ca", "1a", 0, 0, 0], ["Y", "2g", 0, 0, 0.201], ["Y", "2g", 0, 0, 0.4006], ["Pd", "1d", 0.5, 0.5, 0.5], ["Pd", "2h", 0.5, 0.5, 0.1107], ["Pd", "2h", 0.5, 0.5, 0.3021]], "relaxed_in": "r²SCAN", "starting_structure": "a calculated one from the Alexandria database"}, "values": {"unscreened_plasma_energy_of_free_electrons_eV": 5.57, "least_unscreened_plasma_energy_over_polarisations_eV": 5.31, "polarisation_of_plasmon_and_onset": "none, as they are those of the mean ε", "lowest_plasmon_eV": 10.98, "interband_onset_eV": null, "reflectance_percent": {"450 nm": 36, "550 nm": 52, "633 nm": 64, "650 nm": 65}, "permittivity_at_633_nm": {"ε1": -7.7, "ε2": 8.8}, "interband_ε2": {"0.5 eV": 27, "0.75 eV": 11, "1 eV": 10, "1.25 eV": 15, "1.5 eV": 15, "2 eV": 7.8, "3 eV": 5.3, "5 eV": 9.3}, "plasmonic_quality_−ε1/ε2_at_633_nm": 0.88, "colour_CIELAB": {"L*": 78, "a*": 4, "b*": 18, "C*": 19}, "sunlight_absorbed_by_an_opaque_piece_percent": 38, "daylight_through_a_10_nm_film_percent": 49, "width_of_hyperbolic_range_eV": 0.0, "absorption_of_a_small_sphere_in_water_um2_per_um3": {"400 to 700 nm": 35, "700 to 1350 nm": 7.1}, "mean_interband_ε2_from_800_to_2500_nm": 14}, "ground_state": {"method": "r²SCAN", "program": "dft", "energy_above_hull_meV_per_atom": 17, "magnetic_order": "none"}, "notes_on_the_results": {"notes": ["The free electrons' plasma energy is 5.57 eV (5.7 across c and 5.3 along c). The mean ε₁ first rises through zero at 2.95 eV, but with an ε₂ of 5.5 that is too damped to count as a plasmon. The lowest zero that is sharp, or has little loss, is the plasmon at 10.98 eV.", "Up to 8 eV, the mean ε₂ of the transitions between bands has local peaks of 16 at 1.4 eV and 9.3 at 5.0 eV. It is already over 1 at 0.3 eV, the lowest energy that is looked at, so no onset is given. A clear window, in which it stays under 1 just above the plasmon, is looked for only where the plasmon lies under 5 eV.", "Between 0.5 and 5 eV, a small sphere of it in water absorbs with its most prominent peak at 2.71 eV, where its cross-section for each volume is 42 μm² per μm³ and ε is −0.99 + 5.8i for the polarisation that absorbs most. The sphere's plasmon needs ε₁ near −3.5 and a small ε₂.", "From 2.89 eV to 2.96 eV, ε₁ is negative for one polarisation and positive for another. But to count as hyperbolic it has to be larger in size than ε₂ in both, and no such range is 0.05 eV wide. Within that stretch it comes nearest at 2.94 eV, where ε is −0.10 + 5.4i across c and 0.09 + 5.7i along c."]}, "run_times": {"this_property": ["r²SCAN single point with independent-particle optics (10 atoms, 324 k-points, 162-point k-mesh for the optics, 188 bands, k·p interpolation between the k-points): 1.8 min on 4 vCPUs (AMD EPYC)."]}}